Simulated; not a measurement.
{"formula": "IO3", "space_group": "P-1", "property": "band gap under pressure", "method": {"name": "r²SCAN+rVV10, from cells of slightly less and more volume with the shape and atoms relaxed, at 0 K", "program": "dft", "known_error": "In our tests of r²SCAN on nine mostly stiff crystals without moments, the gap's dE/d ln V was on average 1.0 eV from the measured one and its dE/dP 7 meV per GPa, though a soft crystal's error per GPa can be many times that."}, "notes": ["Its molecules, chains or layers are only weakly bound to one another, so the modulus, and any slope per GPa, is rough.", "The slopes leave out spin–orbit coupling, which can change them.", "The remaining notes are on the crystal's structure and ground state.", "The gap in r²SCAN+rVV10 is typically 20 to 30% too narrow, by our tests."], "caution": "Some of these results are doubtful; see the notes after them.", "values": {"gap_slope_with_pressure_meV_per_GPa": 6.3, "gap_slope_with_log_volume_eV": -0.26, "least_direct_gap_slope_with_log_volume_eV": -0.2, "hydrostatic_bulk_modulus_GPa": 40.9}, "structure": {"cell": {"a": 4.98, "b": 6.718, "c": 6.768, "alpha": 97.29, "beta": 96.67, "gamma": 104.88}, "sites": [["I", "2i", 0.0033, 0.1704, 0.1711], ["I", "2i", 0.2065, 0.3431, 0.7214], ["O", "2i", 0.1529, 0.6947, 0.3541], ["O", "2i", 0.2049, 0.0445, 0.6996], ["O", "2i", 0.2123, 0.366, 0.0195], ["O", "2i", 0.2238, 0.9817, 0.0853], ["O", "2i", 0.2569, 0.6869, 0.7997], ["O", "2i", 0.2658, 0.2901, 0.3931]], "relaxed_in": "r²SCAN+rVV10", "starting_structure": "a calculated one from the Materials Project"}, "ground_state": {"method": "r²SCAN+rVV10", "program": "dft", "energy_above_hull_meV_per_atom": 113, "band_gap_eV": 2.5, "band_gap_with_spin_orbit_eV": 2.49, "magnetic_order": "none"}, "notes_on_the_results": {"notes": ["With 2% less and more volume (steps of 0.02 in ln V), and the shape and atoms relaxed, the pressure changes by +0.91 and −0.73 GPa, which is a bulk modulus of 40.9 GPa. Each 1% of volume changes a by 0.66%, b by 0.15% and c by 0.18%, and the angles too.", "The r²SCAN+rVV10 gap changes by +7 meV when squeezed and by −4 meV when stretched, so dE/d ln V is −0.26 eV and dE/dP is 6.3 meV per GPa.", "The least direct gap changes by +6 meV when squeezed and by −2 meV when stretched, so its dE/d ln V is −0.20 eV and its dE/dP is 4.9 meV per GPa. The two sides differ, so that slope is rough.", "A slope of under 1 eV in the volume is within the method's error, so even its sign is unsure."]}, "run_times": {"this_property": ["r²SCAN+rVV10 relaxation in a fixed cell, 9 runs (16 atoms, 200 k-points): from 17 s (1 step) to 48 s (7 steps) on 16 vCPUs (AMD EPYC), summing to 5.6 min.", "r²SCAN+rVV10 single point with band energies, 3 runs (16 atoms, 48 k-points, bands at 79 k-points): 8 to 11 s each on 16 vCPUs (AMD EPYC), summing to 29 s.", "Together these used 97 vCPU-minutes."]}}